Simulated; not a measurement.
{"formula": "LaSbO2Se", "space_group": "Cmcm", "property": "band gap", "method": {"name": "HSE06, without phonons or spin–orbit coupling, but for the values that name the coupling", "program": "dft", "known_error": "In our tests on 150 semiconductors to which it gave 1 to 4 eV, HSE06 missed the measured gap by 0.3 eV on average, and was up to about 1 eV too narrow in ionic ones."}, "notes": ["HSE06's band edges were sought on its k-mesh, at points where the ground state's bands lie at or near their edges, and where its own levels pointed to a narrower gap. So a place that symmetry doesn't fix is usually taken from those bands, and is only rough.", "The change that spin–orbit coupling makes to the gap is from HSE06 made self-consistent with it.", "Coordinates of k are in the reciprocal axes of the conventional cell."], "structure": {"cell": {"a": 5.582, "b": 12.04, "c": 5.487}, "sites": [["La", "4c", 0, 0.1264, 0.25], ["Sb", "4c", 0, 0.4185, 0.25], ["O", "8e", 0.2689, 0, 0], ["Se", "4c", 0, 0.7541, 0.25]], "relaxed_in": "r²SCAN", "starting_structure": "a calculated one from the Alexandria database"}, "values": {"band_gap_eV": 3.11, "gap_type": "indirect", "valence_top_at": "near k = (0.26, 0, 0)", "conduction_bottom_at": "zone-boundary point k = (0, 1, 0)", "least_direct_gap_eV": 3.35, "least_direct_gap_at": "zone-boundary point k = (0, 1, 0)", "band_gap_with_spin_orbit_eV": 3.06, "least_direct_gap_with_spin_orbit_eV": 3.26}, "ground_state": {"method": "r²SCAN", "program": "dft", "energy_above_hull_meV_per_atom": 47, "band_gap_eV": 2.68, "band_gap_with_spin_orbit_eV": 2.63, "magnetic_order": "none"}, "run_times": {"this_property": ["HSE06 single point with band energies, 2 runs (10 atoms): 16 s (3×3×3 k-mesh, bands at 2 k-points) and 22 s (48 k-points, bands at 5 k-points) on 16 vCPUs (AMD EPYC).", "HSE06+SOC single point with band energies (10 atoms, 3×3×3 k-mesh, bands at 2 k-points): 81 s on 16 vCPUs (AMD EPYC).", "Together these used 32 vCPU-minutes."]}}